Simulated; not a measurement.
{"formula": "Pd4Pt5Ge4", "space_group": "I4/m", "property": "relaxed structure and formation energy", "method": {"name": "r²SCAN", "program": "our DFT code", "known_error": "On alloys and other crystals with few anions or none in our tests, it missed measured formation enthalpies by 0.05 eV per atom and volumes by 1.5% on average. Its competing phases and elements may have used any of our builds. Put on one zero, their energies agreed within 0.13 meV per atom in nine of ten, but about one magnetic run in fifty ended in another state."}, "notes": ["A learned potential took the relaxation's first steps, and DFT finished it. No distortion of lower symmetry was looked for, except any that an order of spins or orbitals brings, so the crystal may be unstable against one.", "The values with spin–orbit coupling rest on a further run, with no atom moved. All the others leave it out. In our tests on six compounds, our DFT code and VASP differed by 0.01 eV per atom on average in the coupling's effect on the formation energy.", "The hull is built from a list of measured and predicted phases of these elements, in the same method. Most of those were relaxed by a learned potential and then loosely by DFT, which in a few left the potential's cell as it was.", "In our tests the cohesive energies of 22 transition metals missed by 0.4 eV per atom on average, and a compound carries its elements' errors in proportion.", "The states at the Fermi level are averaged over about 0.1 eV.", "A label such as Pt1 counts that element's sites, in the structure's order.", "The formation energy is relative to fcc Pd (ferromagnetic in r²SCAN, unlike the real metal; the moments lower that metal by about 10 meV per Pd atom), fcc Pt and diamond Ge.", "Our list of phases has no other structure of this formula, so none was compared."], "values": {"formation_energy_eV_per_atom": -0.365, "energy_above_hull_meV_per_atom": 94, "cohesive_energy_eV_per_atom": 5.01, "band_gap_eV": 0.0, "states_at_fermi_level_per_eV_per_atom": 0.37, "unenhanced_sommerfeld_coefficient_mJ_per_K2_per_mol_of_atoms": 0.88, "density_g_per_cm3": 14.28, "volume_Å3_per_atom": 15.13, "magnetic_order": "none", "formation_energy_with_spin_orbit_eV_per_atom": -0.339, "band_gap_with_spin_orbit_eV": 0.0, "states_at_fermi_level_with_spin_orbit_per_eV_per_atom": 0.37, "dimensions_of_bonding": 3, "is_polar": false, "nearest_neighbours_Å": {"Pd–Ge": 2.47, "Pt–Ge": 2.55}, "neighbours": {"Pd": "4 Ge (1 at 2.47, 2 at 2.54 and 1 at 3.14 Å), 4 Pt (2 at 2.89, 1 at 2.91 and 1 at 3.01 Å) and 5 Pd (4 at 2.92 and 1 at 2.95 Å)", "Pt1": "4 Ge at 2.59 Å and 8 Pt at 2.92 Å [cuboctahedron]", "Pt2": "5 Ge (3 at 2.55 and 2 at 2.98 Å), 4 Pd (2 at 2.89, 1 at 2.91 and 1 at 3.01 Å) and 4 Pt (2 at 2.92 and 2 at 2.95 Å)", "Ge": "4 Pd (1 at 2.47, 2 at 2.54 and 1 at 3.14 Å) and 6 Pt (3 at 2.55, 1 at 2.59 and 2 at 2.98 Å)"}, "shortest_distances_of_other_pairs_Å": {"Ge–Ge": 3.55}, "lowest_mixture_of_other_formulas": [{"formula": "PdPtGe", "space_group": "P-62m", "share_of_atoms": 0.923, "formation_energy_eV_per_atom": -0.497, "structure_is_from": "Alexandria"}, {"formula": "Pt", "share_of_atoms": 0.077}], "energy_above_that_mixture_meV_per_atom": 94}, "structure": {"cell": {"a": 9.804, "c": 4.093}, "sites": [["Pd", "8h", 0.1025, 0.3902, 0], ["Pt", "2a", 0, 0, 0], ["Pt", "8h", 0.3175, 0.61, 0], ["Ge", "8h", 0.1025, 0.7562, 0]], "relaxed_in": "r²SCAN", "before_relaxation": {"source": "a calculated one from the Alexandria database", "space_group": "I4/m", "cell": {"a": 9.871, "c": 4.141}, "sites": [["Pd", "8h", 0.103, 0.39, 0], ["Pt", "2a", 0, 0, 0], ["Pt", "8h", 0.3176, 0.6081, 0], ["Ge", "8h", 0.1034, 0.7564, 0]]}}, "notes_on_the_results": {"notes": ["No lower state came from starting with parallel spins."]}, "run_times": {"relaxation_and_ground_state": ["The learned potential PET-MAD, first guess at the structure, which DFT may not use (13 atoms): 19 s on 4 vCPUs (AMD EPYC).", "Our DFT code, r²SCAN single point, 4 runs (13 atoms): from 14 s (48 k-points, spin-polarised) to 28 s (160 k-points, spin-polarised, light settings) on 4 vCPUs (Intel Xeon), summing to 77 s.", "Our DFT code, r²SCAN single point (13 atoms, 648 k-points): 16 s on 16 vCPUs (Intel Xeon).", "Our DFT code, r²SCAN relaxation, 2 runs (13 atoms): 15 s (192 k-points, 6 steps) and 25 s (648 k-points, 5 steps) on 16 vCPUs (Intel Xeon).", "Our DFT code, r²SCAN single point with band energies (13 atoms, 320 k-points, bands at 166 k-points): 23 s on 16 vCPUs (Intel Xeon).", "Our DFT code, r²SCAN single point with density of states (13 atoms, 162 k-points, 1,296-point k-mesh for the density of states): 13 s on 16 vCPUs (AMD EPYC).", "Our DFT code, r²SCAN+SOC single point with density of states (13 atoms, 162 k-points, 1,296-point k-mesh for the density of states): 63 s on 16 vCPUs (Intel Xeon).", "Together these used 48 vCPU-minutes."]}}